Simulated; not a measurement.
{"formula": "CrPd5Cu2", "space_group": "Pbam", "property": "Bader charges", "method": {"name": "r²SCAN, with Bader's analysis of the density", "program": "our DFT code", "known_error": "In our tests on over 100 crystals, our DFT code's and VASP's mean charges of an element differed by 0.01 e in the median, and by about 0.3 e at most, in perchlorates, where our DFT code's match a calculation with all the electrons."}, "notes": ["Sites are numbered by element in the order of the structure's list, and are given only where an element's atoms differ by 0.05 e or more.", "A Bader charge is not an oxidation state: in a salt it's usually smaller, and in an alloy it also counts how the atoms share the space.", "Our own script averages the atoms' charges, and gives any maximum of the density on a bond between two like atoms of a non-metal or metalloid to those atoms.", "Electrons between the atoms, as in an electride, count as an atom's unless the density has a maximum there.", "The remaining notes are on the crystal's structure and ground state.", "r²SCAN puts the magnetic metals Cr, Fe and Co too low in energy beside many of their compounds, so one that has been made can seem unstable, most of all where that element is among its competing phases.", "r²SCAN can give a metal moments that are too large, or that the real one lacks, and can choose the wrong order."], "structure": {"cell": {"a": 5.367, "b": 10.64, "c": 3.924}, "sites": [["Cr", "2a", 0, 0, 0], ["Pd", "2c", 0, 0.5, 0], ["Pd", "4g", 0.0396, 0.2434, 0], ["Pd", "4h", 0.2199, 0.8822, 0.5], ["Cu", "4h", 0.2187, 0.6293, 0.5]], "relaxed_in": "r²SCAN", "starting_structure": "a calculated one from the Alexandria database"}, "values": {"mean_charges_e": {"Cr": 1.01, "Pd": -0.29, "Cu": 0.22}, "charges_of_unlike_sites_e": {"Pd1": -0.31, "Pd2": -0.24, "Pd3": -0.33}, "mean_basin_volumes_Å3": {"Cr": 10.3, "Pd": 15.8, "Cu": 11.4}}, "ground_state": {"method": "r²SCAN", "program": "our DFT code", "energy_above_hull_meV_per_atom": 25, "magnetic_order": "ferromagnetic"}, "run_times": {"this_property": ["Our DFT code, r²SCAN single point with Bader charges (16 atoms, 448 k-points, spin-polarised): 2.3 min on 16 vCPUs (Intel Xeon)."]}}